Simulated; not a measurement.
{"formula": "Rh2ZnGa", "space_group": "P4/mmm", "property": "optical response and colour of a metal", "method": {"name": "r²SCAN", "program": "dft", "known_error": "In our tests on 21 metals, its reflectance near 633 nm missed the measured one by 4 percentage points in the median, but by 19 to 28 in copper, TiN and AuAl₂, and in an earlier test by 38 in VN."}, "notes": ["The spectrum is that of independent particles, without local fields or spin–orbit coupling. The free electrons' damping isn't calculated, but taken as 0.1 eV. The transitions between bands are smeared by 0.1 eV, and their lifetimes, which would smooth peaks and dips, are left out.", "A reflectance is a flat surface's at normal incidence, and the colour is that of its mirror reflection in daylight. They and ε are means over polarisations. The film is free-standing and has that mean ε, and the sunlight is AM1.5G. The sphere is far smaller than the wavelength, and a value for a range is a mean over photon energy.", "The lowest plasmon is taken as the first energy at which ε₁ rises through zero with an ε₂ under 2, or under 5 if that zero is sharp. The strongest peak of energy loss can lie far higher. Over 8 eV ε₁ often grazes zero, so the plasmon can be many eV wide, and another zero could have counted. Its energy hasn't been tested against measurement."], "structure": {"cell": {"a": 4.227, "c": 2.988}, "sites": [["Rh", "2e", 0, 0.5, 0.5], ["Zn", "1a", 0, 0, 0], ["Ga", "1c", 0.5, 0.5, 0]], "relaxed_in": "r²SCAN", "starting_structure": "a calculated one from the Open Quantum Materials Database"}, "values": {"unscreened_plasma_energy_of_free_electrons_eV": 5.79, "least_unscreened_plasma_energy_over_polarisations_eV": 5.71, "polarisation_of_plasmon_and_onset": "none, as they are those of the mean ε", "lowest_plasmon_eV": 19.14, "interband_onset_eV": null, "reflectance_percent": {"450 nm": 50, "550 nm": 50, "633 nm": 49, "650 nm": 49}, "permittivity_at_633_nm": {"ε1": 1.9, "ε2": 17}, "interband_ε2": {"0.5 eV": 18, "0.75 eV": 15, "1 eV": 16, "1.25 eV": 15, "1.5 eV": 16, "2 eV": 16, "3 eV": 12, "5 eV": 4.3}, "colour_CIELAB": {"L*": 76, "a*": -1, "b*": 0, "C*": 1}, "sunlight_absorbed_by_an_opaque_piece_percent": 43, "daylight_through_a_10_nm_film_percent": 26, "width_of_hyperbolic_range_eV": 0.0, "absorption_of_a_small_sphere_in_water_um2_per_um3": {"400 to 700 nm": 17, "700 to 1350 nm": 7.7}, "mean_interband_ε2_from_800_to_2500_nm": 15}, "ground_state": {"method": "r²SCAN", "program": "dft", "energy_above_hull_meV_per_atom": 12, "magnetic_order": "none"}, "notes_on_the_results": {"notes": ["The free electrons' plasma energy is 5.79 eV (5.7 across c and 5.9 along c). The mean ε₁ first rises through zero at 1.49 eV, but with an ε₂ of 17 that is too damped to count as a plasmon. The lowest zero that is sharp, or has little loss, is the plasmon at 19.14 eV.", "The mean ε₂ of the transitions between bands is already over 1 at 0.3 eV, the lowest energy that is looked at, so no onset is given. A clear window, in which it stays under 1 just above the plasmon, is looked for only where the plasmon lies under 5 eV.", "Between 0.5 and 5 eV, a small sphere of it in water absorbs with its most prominent peak at 4.48 eV, where its cross-section for each volume is 64 μm² per μm³ and ε is −0.38 + 5.4i for the polarisation that absorbs most. The sphere's plasmon needs ε₁ near −3.5 and a small ε₂.", "From 2.38 eV to 2.44 eV, ε₁ is negative for one polarisation and positive for another. But to count as hyperbolic it has to be larger in size than ε₂ in both, and no such range is 0.05 eV wide. Within that stretch it comes nearest at 2.42 eV, where ε is −0.28 + 17i across c and 0.27 + 17i along c.", "The remaining notes are on the crystal's structure and ground state.", "The crystal lies 12 meV per atom above another structure of this formula, one from the Materials Project in space group Fm-3m."]}, "run_times": {"this_property": ["r²SCAN single point with independent-particle optics (4 atoms, 1,000 k-points, 58 bands, k·p interpolation between the k-points): 31 s on 4 vCPUs (AMD EPYC)."]}}